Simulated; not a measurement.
{"formula": "Rb2(O2)F2", "space_group": "P2_1/c", "property": "effective masses", "method": {"name": "r²SCAN without spin–orbit coupling or phonons, as the bare bands' conductivity masses, averaged over each edge's carriers at 300 K", "program": "The DFT code and BoltzTraP2 26.3.1"}, "notes": ["A carrier's mass is the harmonic mean over directions.", "The distance to the next band is the least at one k-point, among the states within 0.1 eV of the edge.", "A density-of-states mass is that of one band with both spins which would hold as many carriers.", "The moments are held in their order, which a real crystal may have lost at 300 K. Another order, even of nearly the same energy, can halve or double a heavy mass.", "Values are capped at 50 mₑ. A heavier mass is only rough, and the interpolation's noise can make it far too light.", "Coordinates of k are in the reciprocal axes of the conventional cell.", "The remaining notes are on the crystal's structure and ground state.", "Where the moments lie on non-metals, the gap in r²SCAN can be far narrower than a hybrid functional's.", "r²SCAN can choose the wrong magnetic order, or give one to a crystal that really has none."], "caution": "Some of these results are doubtful; see the notes after them.", "structure": {"cell": {"a": 8.986, "b": 3.889, "c": 7.868, "beta": 103.94}, "sites": [["Rb", "4e", 0.1633, 0.2496, 0.1699], ["O", "4e", 0.5, 0.5374, 0.4258], ["F", "4e", 0.1534, 0.7494, 0.9173]], "relaxed_in": "r²SCAN", "starting_structure": "a calculated one from the Alexandria database"}, "values": {"electron_mass_mₑ": 18, "electron_masses_by_direction_mₑ": {"along c": 7.6, "along b": 26, "normal to the bc plane": "over 50"}, "electron_density_of_states_mass_mₑ": 12, "effective_density_of_conduction_states_at_300_K_per_cm3": 1.1e+21, "conduction_bottom_at": "Γ", "distance_to_the_next_conduction_band_of_its_spin_eV": 0.0, "distance_to_the_conduction_bottom_of_the_other_spin_eV": 4.29, "hole_mass_mₑ": 3.5, "hole_masses_by_direction_mₑ": {"along c": 2.3, "along b": 2.4, "normal to the bc plane": "over 50"}, "hole_density_of_states_mass_mₑ": 18, "effective_density_of_valence_states_at_300_K_per_cm3": 1.9e+21, "valence_top_at": "zone-boundary point k = (0, 0.5, 0)", "distance_to_the_next_valence_band_of_its_spin_eV": 0.0, "distance_to_the_valence_top_of_the_other_spin_eV": 0.0}, "ground_state": {"method": "r²SCAN", "program": "dft", "energy_above_hull_meV_per_atom": 49, "magnetic_order": "ferromagnetic", "kind_of_order_is_decided_in_this_method": false}, "notes_on_the_results": {"notes": ["Electrons, whose edge lies at Γ: 7.56 mₑ along c, 26.4 along b and 1300 normal to the bc plane, with a harmonic mean of 17.5. Their density-of-states mass, that of one band with both spins which would hold as many carriers as all their valleys do, is 12.3 mₑ. At the edge's own wavevector, the next band of its spin lies 0.11 eV higher. Among the states within 0.1 eV of the edge, that vertical distance falls to zero. The other spin's edge lies about 4.29 eV higher.", "Holes, whose edge lies at the zone-boundary point k = (0, 0.5, 0): 2.27 mₑ along c, 2.38 along b and 440 normal to the bc plane, with a harmonic mean of 3.48. Their density-of-states mass, that of one band with both spins which would hold as many carriers as all their valleys do, is 18.0 mₑ. Two bands of one spin meet at the edge, to within 5 meV. The other spin's edge lies at about the same level.", "The gap of these bands, 1.85 eV, is well under HSE06's, 3.57, so their edges may be other states than the real ones, or have other shapes.", "The remaining notes are on the crystal's structure and ground state.", "The magnetic order is undecided, since the lowest states are too close to rank with confidence."], "on_the_method": {"known_error": "We have no test on magnets or on bands as narrow as its electrons' and holes', whose masses depend strongly on the functional, and whose real carriers often hop as small polarons."}}, "run_times": {"this_property": ["r²SCAN single point with band energies, 6 runs (12 atoms, 192 k-points, spin-polarised): from 16 s (bands at 64 k-points) to 40 s (bands at 302 k-points) on 16 vCPUs (Intel Xeon), summing to 3.0 min.", "BoltzTraP2, band interpolation and Boltzmann transport (12 atoms, 28 bands, 599 irreducible k-points): 45 s on 4 vCPUs (AMD EPYC).", "Together these used 51 vCPU-minutes."]}}